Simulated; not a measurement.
{"formula": "TlTaS3", "space_group": "Pnma", "property": "elastic stiffness", "method": {"name": "r²SCAN, from the stresses under strains of about 1% with the atoms relaxed, at 0 K", "program": "dft", "known_error": "In our tests of r²SCAN on semiconductors and insulators without moments, the bulk modulus was typically 6% from the measured one (167 crystals), and the shear modulus 4%, mostly too high (57)."}, "notes": ["The constants are the independent ones, in Voigt's notation, with x along a and y in the plane of a and b.", "The first three moduli are a polycrystal's, as Hill's means of Reuss's and Voigt's bounds, and they give the sound speeds and the Debye temperature. The hydrostatic bulk modulus is a single crystal's, in the limit of zero pressure. The minimum conductivity is Cahill's estimate of what vibrations alone would carry in the same solid fully disordered, at high temperature, and isn't the crystal's.", "An elastically stable crystal can still have unstable vibrations.", "The values leave out spin–orbit coupling."], "caution": "Some of these results are doubtful; see the notes after them.", "values": {"bulk_modulus_GPa": 34.1, "shear_modulus_GPa": 17.3, "young_modulus_GPa": 44.3, "poisson_ratio": 0.28, "elastically_stable": true, "elastic_constants_GPa": {"C11": 39.2, "C12": 19.1, "C13": 28.3, "C22": 121, "C23": 15.7, "C33": 41.1, "C44": 16.4, "C55": 18.9, "C66": 21.8}, "density_g_per_cm3": 6.73, "hydrostatic_bulk_modulus_GPa": 31.8, "bulk_modulus_bounds_GPa": [31.8, 36.3], "shear_modulus_bounds_GPa": [14.0, 20.6], "universal_anisotropy_index": 2.5, "bulk_over_shear_modulus": 1.97, "young_moduli_along_x_y_z_GPa": [19.1, 111, 20.6], "linear_compressibilities_along_x_y_z_per_TPa": [14.0, 4.39, 13.0], "longitudinal_sound_speed_km_per_s": 2.91, "transverse_sound_speed_km_per_s": 1.6, "mean_sound_speed_km_per_s": 1.79, "debye_temperature_K": 185, "minimum_lattice_thermal_conductivity_W_per_m_K": 0.41}, "structure": {"cell": {"a": 9.34, "b": 3.519, "c": 14.456}, "sites": [["Tl", "4c", 0.0253, 0.25, 0.1726], ["Ta", "4c", 0.3389, 0.25, 0.9305], ["S", "4c", 0.2461, 0.25, 0.7875], ["S", "4c", 0.3082, 0.25, 0.5], ["S", "4c", 0.479, 0.25, 0.0982]], "relaxed_in": "r²SCAN", "starting_structure": "a measured one from the Crystallography Open Database"}, "ground_state": {"method": "r²SCAN", "program": "dft", "energy_above_hull_meV_per_atom": 0, "magnetic_order": "none"}, "notes_on_the_results": {"notes": ["The crystal is so anisotropic that its polycrystal's shear modulus, and what follows from that, is only a rough guide.", "The remaining notes are on the crystal's structure and ground state.", "Without spin–orbit coupling, a narrow gap in r²SCAN of a compound of Sb, Te, Hg or Tl can be too wide as well as too narrow."]}, "run_times": {"this_property": ["r²SCAN relaxation in a fixed cell for the elastic constants, 7 runs (20 atoms, 108 k-points): from 11 s (1 step) to 56 s (8 steps) on 16 vCPUs (AMD EPYC), summing to 4.9 min.", "r²SCAN single point for the elastic constants (20 atoms, 108 k-points): 8 s on 16 vCPUs (AMD EPYC).", "Together these used 81 vCPU-minutes."]}}